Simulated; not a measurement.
{"formula": "Rh2RuIrSe8", "space_group": "P2/m", "property": "orbital make-up of the electronic states", "method": {"name": "r²SCAN, with Löwdin's projections of the states", "program": "our DFT code", "known_error": "In our tests on 61 crystals, our DFT code and VASP agreed within 0.05 eV on a centre and 1 point on a share nine times in ten, but another choice of orbitals often changes a share by 10 to 60% of itself, and typically moves a centre by 0.1 eV, or by 0.3 for an early metal's d and 0.7 for a metal's p."}, "notes": ["Our DFT code projects the states on free atoms' orbitals, made orthogonal by Löwdin's method, and our own script averages over energy, so counts and shares are approximate.", "A shell's centre is the mean energy of the middle 80% of its filled states, over all its element's atoms, and its marks are the means around their 10% and 90% points. Its count includes its share of the bonds, so a formally empty shell has one too.", "Energies are from the Fermi level, and states are counted down to −12 eV, or −17 for Se 4p. A shell may have gaps between its marks, so its centre is a mean and needn't be a level. Weight in a distant band can pull a mark far out, and the centre too.", "Densities of states are of both spins, and are converged to about 5%, except beside narrow peaks and in dips. Those at the Fermi level are averaged over about 0.1 eV, so beside a steep edge they take in its tail.", "The rest of the states lies in shells that aren't named, such as most elements' outer s, or in no orbital, as between the atoms. Most metals' empty p shells aren't projected on, so their neighbours' counts and shares take in part of that weight.", "These states are calculated without spin–orbit coupling, which would split Ir 5d and Se 4p."], "values": {"filled_shells": {"Rh 4d": {"electrons_per_atom": 8.1, "centre_eV": -3.4, "lower_mark_eV": -6.0, "upper_mark_eV": -1.7}, "Ru 4d": {"electrons_per_atom": 7.1, "centre_eV": -2.96, "lower_mark_eV": -5.9, "upper_mark_eV": -1.4}, "Ir 5d": {"electrons_per_atom": 7.7, "centre_eV": -3.84, "lower_mark_eV": -6.5, "upper_mark_eV": -1.9}, "Se 4p": {"electrons_per_atom": 4.2, "centre_eV": -4.83, "lower_mark_eV": -7.1, "upper_mark_eV": -2.0}}, "states_at_the_fermi_level_per_eV_per_atom": 0.69, "mean_states_per_eV_per_atom_in_ranges_from_the_fermi_level": {"−1.5 to 0 eV": 0.24, "−0.3 to 0 eV": 0.57, "0 to 0.3 eV": 0.76, "0 to 1.5 eV": 0.68}, "shares_at_the_fermi_level_percent": {"Se 4p": 51, "Rh 4d": 21, "Ru 4d": 9, "Ir 5d": 8, "the rest": 11}, "states_at_the_fermi_level_per_eV_per_atom_of_its_element": {"Rh 4d": 0.87, "Ru 4d": 0.7, "Ir 5d": 0.64, "Se 4p": 0.52}}, "structure": {"cell": {"a": 5.041, "b": 7.599, "c": 5.996, "beta": 90.27}, "sites": [["Rh", "2i", 0, 0.2489, 0], ["Ru", "1g", 0.5, 0, 0.5], ["Ir", "1h", 0.5, 0.5, 0.5], ["Se", "2m", 0.2887, 0, 0.8713], ["Se", "2n", 0.2848, 0.5, 0.8734], ["Se", "4o", 0.2202, 0.248, 0.372]], "relaxed_in": "r²SCAN", "starting_structure": "a calculated one from the Alexandria database"}, "ground_state": {"method": "r²SCAN", "program": "our DFT code", "energy_above_hull_meV_per_atom": 71, "magnetic_order": "none"}, "notes_on_the_results": {"notes": ["Within 1.5 eV of the Fermi level the density of states, per eV and atom and averaged over about 0.1 eV, is highest (0.88) at +0.80 eV. It stays above half of that from −0.23 to +1.38 eV. Unaveraged, it is under 0.002, as in a gap or a very light band, from about −1.12 to −0.92 eV."]}, "run_times": {"this_property": ["Our DFT code, r²SCAN single point with density of states (12 atoms, 210 k-points, 1,287-point k-mesh for the density of states): 61 s on 16 vCPUs (Intel Xeon)."]}}